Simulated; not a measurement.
{"formula": "GeP2S6", "space_group": "R3", "property": "Bader charges", "method": {"name": "r²SCAN+rVV10, with Bader's analysis of the density", "program": "our DFT code", "known_error": "In our tests on over 100 crystals, our DFT code's and VASP's mean charges of an element differed by 0.01 e in the median, and by about 0.3 e at most, in perchlorates, where our DFT code's match a calculation with all the electrons."}, "notes": ["A Bader charge is not an oxidation state: in a salt it's usually smaller, and in an alloy it also counts how the atoms share the space.", "Our own script averages the atoms' charges, and gives any maximum of the density on a bond between two like atoms of a non-metal or metalloid to those atoms.", "The remaining notes are on the crystal's structure and ground state.", "The gap in r²SCAN+rVV10 is typically 20 to 30% too narrow, by our tests."], "structure": {"cell": {"a": 5.881, "c": 19.144}, "sites": [["Ge", "3a", 0, 0, 0], ["P", "3a", 0, 0, 0.2755], ["P", "3a", 0, 0, 0.39], ["S", "9b", 0.0113, 0.3548, 0.7497], ["S", "9b", 0.0129, 0.6565, 0.5833]], "relaxed_in": "r²SCAN+rVV10", "starting_structure": "a calculated one from the Alexandria database"}, "values": {"mean_charges_e": {"Ge": 1.37, "P": 1.24, "S": -0.64}, "mean_basin_volumes_Å3": {"Ge": 11.8, "P": 11.2, "S": 26.2}}, "ground_state": {"method": "r²SCAN+rVV10", "program": "our DFT code", "energy_above_hull_meV_per_atom": 14, "magnetic_order": "none"}, "run_times": {"this_property": ["Our DFT code, r²SCAN+rVV10 single point with Bader charges (9 atoms, 200 k-points): 28 s on 4 vCPUs (AMD EPYC)."]}}